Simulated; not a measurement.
{"formula": "Nb2Co3Ga", "space_group": "P6_3/mmc", "property": "magnetic ground state among collinear orders", "method": {"name": "r²SCAN", "program": "dft", "known_error": "On metals of V to Ni other than oxides and halides in our tests, it told rightly whether a magnet has a net moment or is an antiferromagnet in 82 of 96, made strong magnets' net moments 14% too large on average, and gave moments to 13 of 22 that have no magnetic order. Its competing phases and elements may have used any of our builds. Put on one zero, their energies agreed within 0.13 meV per atom in nine of ten, but about one magnetic run in fifty ended in another state."}, "notes": ["The moments are spins alone, and a site's is that within a sphere whose radius is about 0.4 of its atom's shortest bond.", "Moments that are too large can reverse the polarisation's sign, as they do in iron.", "r²SCAN puts the magnetic metals Cr, Fe and Co too low in energy beside many of their compounds, so one that has been made can seem unstable, most of all where that element is among its competing phases.", "In our tests r²SCAN made most magnetic metals' net moments too large, a few by over half. A weak moment can be several times too large, and even a large one may not be real."], "caution": "Some of these results are doubtful; see the notes after them.", "structure": {"cell": {"a": 4.833, "c": 8.137}, "sites": [["Nb", "4f", "1/3", "2/3", 0.0695], ["Co", "6h", 0.8275, 0.655, 0.25], ["Ga", "2a", 0, 0, 0]], "relaxed_in": "r²SCAN", "starting_structure": "a calculated one from the Materials Project"}, "values": {"magnetic_order": "ferromagnetic", "kind_of_order_is_decided_in_this_method": true, "net_moment_μB_per_formula_unit": 6.43, "magnetisation_T": 0.91, "site_moments_μB": {"Nb": 0.41, "Co": 1.9, "Ga": -0.03}, "spin_polarisation_at_fermi_level_percent": -10, "list_of_orders": [{"order": "parallel spins", "energy_meV_per_magnetic_atom": 0}, {"order": "spins opposed in none of the Co–Co pairs at 2.33 Å, none at 2.50 Å and half at 4.32 Å", "energy_meV_per_magnetic_atom": 36}, {"order": "spins opposed in none of the Co–Co pairs at 2.33 Å, none at 2.50 Å and all at 4.32 Å", "energy_meV_per_magnetic_atom": 70}, {"order": "spins opposed in none of the Co–Co pairs at 2.33 Å, 2/3 at 2.50 Å and 1/3 at 4.32 Å", "energy_meV_per_magnetic_atom": 107}]}, "ground_state": {"method": "r²SCAN", "program": "dft", "energy_above_hull_meV_per_atom": 55}, "notes_on_the_results": {"notes": ["By their coarse meshes of k-points, the list's energies can be several meV off.", "The polarisation is averaged over about 0.1 eV, and is negative since it favours the minority spin.", "This is the lowest state found from 12 collinear starts. The list's distances and energies, per Co, are from rougher runs with fewer k-points, on the structure relaxed from parallel spins. With the two compared states relaxed and with the full k-points, the best other state lies 36 meV per Co higher. The list leaves out further states, from +112 up."]}}